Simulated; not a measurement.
{"formula": "ScIr6Ga5", "space_group": "Immm", "property": "Mössbauer parameters", "of": {"nucleus": "193Ir"}, "method": {"name": "r²SCAN", "program": "dft", "known_error": "These runs use's own PAW data, which differ from the ground state's."}, "notes": ["Spin–orbit coupling is left out, which can move the gradients at and beside Ir. In our tests it moved some heavy elements' by next to nothing, and Bi's in Bi₂Se₃ by over half."], "caution": "Some of these results are doubtful; see the notes after them.", "structure": {"cell": {"a": 4.309, "b": 6.14, "c": 12.889}, "sites": [["Sc", "2a", 0, 0, 0], ["Ir", "4h", 0, 0.2362, 0.5], ["Ir", "8l", 0, 0.2566, 0.1712], ["Ga", "2d", 0.5, 0, 0.5], ["Ga", "4i", 0, 0, 0.3312], ["Ga", "4j", 0.5, 0, 0.1599]], "relaxed_in": "r²SCAN", "starting_structure": "a guess, made by putting other elements into another crystal's structure, and relaxing or resizing it with learned potentials"}, "values": {"sites": {"Ir1": {"isomer_shift_mm_per_s": -0.83, "quadrupole_splitting_mm_per_s": -0.41, "Vzz_1e21_V_per_m2": -2.59, "asymmetry": 0.3, "Vzz_axis": "along b (towards a neighbouring Ir)"}, "Ir2": {"isomer_shift_mm_per_s": -1.11, "quadrupole_splitting_mm_per_s": 0.66, "Vzz_1e21_V_per_m2": 4.11, "asymmetry": 0.53, "Vzz_axis": "at 72° to its shortest bond (to Ga)"}}, "mean_isomer_shift_mm_per_s": -1.02}, "ground_state": {"method": "r²SCAN", "program": "dft", "energy_above_hull_meV_per_atom": 4, "magnetic_order": "none"}, "notes_on_the_results": {"notes": ["The parameters are for atoms at rest. Velocities are for the γ ray of 73 keV. The splitting has the sign of eQVzz, for the ground level's tabulated quadrupole moment Q of +751 mb (Stone, IAEA, INDC(NDS)-0833, 2021). A site's number counts its element's sites in the structure's order.", "At Ir1, a coarser mesh of k-points changes the quadrupole splitting by 0.04 mm/s.", "At Ir2, a coarser mesh of k-points changes the quadrupole splitting by 0.04 mm/s.", "By Löwdin's projections in the DFT code, Ir1's d orbitals hold 8.14 electrons, and dxy + dx²−y² − (dxz + dyz)/2 − dz² is −0.01, with z along the axis of Vzz; Ir2's d orbitals hold 8.13 electrons, and dxy + dx²−y² − (dxz + dyz)/2 − dz² is 0.00, with z along the axis of Vzz. These counts move charge from anions to cations, so they compare only between sites with like neighbours, and to about 0.03 electron. A positive imbalance makes Vzz more positive, but uneven p orbitals, which aren't counted, often outweigh it.", "The isomer shift is against Ir metal, from the density at the nucleus by a straight line that is fitted to the measured shifts of 7 sites. So few sites make the known error itself unsure, and five of them are complex ions, which we calculated in salts of our own choice.", "The remaining notes are on the crystal's structure and ground state.", "Learned potentials relaxed some other structures of this formula and put them higher, and DFT didn't calculate them, so one may still be lower."]}, "run_times": {"this_property": ["r²SCAN single point with electric field gradients (12 atoms, 1,125 k-points): 2.1 min on 4 vCPUs (Intel Xeon).", "r²SCAN single point with electric field gradients on a coarser k-mesh as a check (12 atoms, 540 k-points): 33 s on 4 vCPUs (Intel Xeon).", "r²SCAN single point (12 atoms, 540 k-points): 25 s on 16 vCPUs (Intel Xeon).", "Together these used 17 vCPU-minutes."]}}